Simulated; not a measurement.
{"formula": "Ba2GaGeN", "space_group": "P2_1/m", "property": "point defect", "of": {"defect": "Ge on N's site"}, "method": {"name": "r²SCAN+rVV10 supercell at one k-point, searched from several starting structures in PBEsol, relaxed in VASP, given its energies by single points in our DFT code, corrected for its size, and set against HSE06's band edges", "program": "VASP 6.6.1 for the supercells' structures, with our DFT code for their energies, our DFT code for the band edges and the permittivity, and pydefect 0.10.1 for the correction", "known_error": "This sort of defect wasn't checked systematically, but donors' levels deeper than 0.1 eV were 0.4 eV from measured ones on average, and anion vacancies' 0.6 eV; formation energies were 0.5 eV off for Schottky and Frenkel pairs, nearly all in halides, and a like calculation of neutral oxygen vacancies was 0.8 eV off; those tests had no host whose gap r²SCAN closes. All those tests but the oxygen vacancies' had VASP's energies for the supercells, and not our DFT code's. The cells weren't relaxed again in our DFT code, which would usually change the energies only slightly."}, "caution": "Some of these results are doubtful; see the notes after them.", "structure": {"cell": {"a": 7.246, "b": 4.184, "c": 9.265, "beta": 108.86}, "sites": [["Ba", "2e", 0.1887, 0.25, 0.3819], ["Ba", "2e", 0.2033, 0.25, 0.9609], ["Ga", "2e", 0.5398, 0.25, 0.754], ["Ge", "2e", 0.6575, 0.25, 0.297], ["N", "2e", 0.8146, 0.25, 0.8281]], "relaxed_in": "r²SCAN+rVV10", "starting_structure": "a measured one from the Crystallography Open Database"}, "values": {"host_band_gap_eV": 0.38, "stable_charges": null, "transition_levels": [{"charges": "+1/0", "above_valence_band_eV": null, "below_conduction_band_eV": null}, {"charges": "0/-1", "above_valence_band_eV": null, "below_conduction_band_eV": null}], "formation_energy_with_fermi_level_at_valence_band_top_eV": {"+2": null, "+1": null, "0": 1.89, "-1": 2.24}, "formation_energy_with_fermi_level_in_mid_gap_eV": null, "growth_for_these_energies": {"favours_the_defect": "most", "chemical_potentials_from_elements_at_0_K_eV": {"Ge": -0.56, "N": -1.03}, "in_equilibrium_with": ["solid BaGe from the Materials Project", "solid BaGaGe from the Materials Project"]}, "opposite_growth": {"chemical_potentials_from_elements_at_0_K_eV": {"Ge": -1.29, "N": -1.11}, "in_equilibrium_with": ["solid Ba₃Ga₂N₄ from the Materials Project", "solid Ba₁₂N₇ from our own calculations", "solid Ba₆Ga₅N from the Materials Project"], "adds_to_formation_energy_eV": 0.64}, "unpaired_electrons": {"+1": null, "0": 1, "-1": 0}}, "ground_state": {"method": "r²SCAN+rVV10", "program": "our DFT code", "energy_above_hull_meV_per_atom": 0, "magnetic_order": "none"}, "notes_on_the_results": {"notes": ["Charges from +3 to −1 were calculated, in a supercell of 50 atoms whose images lie 10.6 Å apart. There, at one mean-value k-point, away from Γ, VASP relaxed 17 defect structures with PBEsol, and then, with r²SCAN+rVV10, the best at each charge that the defect held. A relaxation stops, often at its first step in the second functional, once it is predicted to gain under 4 meV more in the first or 8 meV in the second, and that gain is counted. One that runs out of steps may have up to 50 meV left. The size correction (after Kumagai and Oba) uses a static permittivity of 16 to 39 by axis, from our DFT code's perturbation theory with r²SCAN. That functional gives this crystal a direct gap of only 0.51 eV, so the permittivity is a rough one, from a coarse k-mesh that avoids the points of high symmetry.", "Aligned by the mean electrostatic potential, HSE06's valence-band top lies 0.18 eV below r²SCAN+rVV10's, and its conduction-band bottom 0.17 eV above r²SCAN+rVV10's, whose gap is 0.03 eV with the supercell's settings. Since its bands meet or nearly do, r²SCAN+rVV10's edges needn't be the same states as HSE06's, so whatever rests on them is rough. Unless it is said below, a deep level stays put while those edges move, so its depth changes by that edge's shift.", "The formation energies and levels are from single points in our DFT code with r²SCAN+rVV10, at the same k-point, on the structures that VASP relaxed: the perfect cell's and the defect's at charges of +3, +2, +1, 0 and −1. The elements' energies are our DFT code's too, as the chemical potentials are. The structures, the spins and the orbitals that decide which states count are VASP's. So are r²SCAN's own gap and band edges above.", "At a charge of −1, it has 1 Ga at 2.33 Å and 5 Ba at 2.92 to 3.12 Å, where N had 1 Ga at 1.89 Å and 5 Ba at 2.68 to 2.89 Å. At a charge of 0, with one unpaired electron and 47% of the atoms' spin on one Ge, it has 1 Ga at 2.32 Å and 5 Ba at 2.98 to 3.12 Å, where N had 1 Ga at 1.89 Å and 5 Ba at 2.68 to 2.89 Å. At a charge of +1, it has 1 Ga at 2.28 Å and 3 Ba at 3.08 to 3.27 Å, where N had 1 Ga at 1.89 Å and 3 Ba at 2.68 to 2.89 Å, and lies 0.6 Å off the site, and one Ga atom has moved 0.9 Å away from the defect's site.", "Not every starting structure settled in the search for a distortion that traps a hole at a charge of −1, so a lower state at a charge of 0 may have been missed.", "N₂ is taken as no richer than at 1000 K and 1 bar, and all else is at 0 K. The supercell's shape and volume were held, and the strain around this Ge reaches its images, so the formation energies may be too high or too low.", "At a charge of +2, where it isn't stable, the last carriers may be the band's own, which only so small a cell holds near the defect. Only the nearest neighbours are listed, so longer bonds may be left out.", "With two or more holes, this defect may have a lower structure than the search found, since the atoms around it can then bond or move in more ways than were tried. So the values that this is likeliest to change aren't given, and the others are for the structures that were found.", "The remaining notes are on the crystal's structure and ground state.", "In r²SCAN+rVV10, a gap as narrow as this crystal's is often half the real one, or less."]}, "run_times": {"this_property": ["Our DFT code, r²SCAN single point, 2 runs (10 atoms): 8 s (36 k-points) and 14 s (144 k-points) on 4 vCPUs (AMD EPYC).", "Our DFT code, r²SCAN single point with band energies (10 atoms, 96 k-points, bands at 160 k-points): 14 s on 16 vCPUs (AMD EPYC).", "Our DFT code, r²SCAN single point with band energies, 2 runs (10 atoms, 96 k-points): 13 s (bands at 15 k-points) and 14 s (bands at 22 k-points) on 4 vCPUs (AMD EPYC).", "Our DFT code, HSE06 single point with band energies, 4 runs (10 atoms, 70 k-points): from 3.0 min (bands at 2 k-points) to 6.0 min (bands at 14 k-points) on 16 vCPUs (AMD EPYC), summing to 18 min.", "Our DFT code, r²SCAN single point with band energies (10 atoms, 72 k-points, bands at 4 k-points): 13 s on 4 vCPUs (AMD EPYC).", "Our DFT code, r²SCAN DFPT permittivity and Born charges with their ground state (10 atoms, 36 k-points): 2.1 min on 16 vCPUs (AMD EPYC).", "Our DFT code, r²SCAN DFPT Γ-point phonons with their ground state (10 atoms, 36 k-points): 7.4 min on 16 vCPUs (AMD EPYC).", "pydefect, finite-size charge corrections, 19 runs: 2 to 3 s each on 4 vCPUs, summing to 47 s.", "Our DFT code, r²SCAN+rVV10 single point, 6 runs (50 atoms, 1 k-point): from 46 s (charged cell) to 3.5 min (spin-polarised, charged cell) on 4 vCPUs (Intel Xeon), summing to 11 min.", "Our DFT code, r²SCAN+rVV10 single point with band energies (10 atoms, 72 k-points, bands at 4 k-points): 21 s on 4 vCPUs (Intel Xeon).", "Its runs, timed or not, include those on the perfect crystal, and any on an element, but not those behind its hull of competing phases."]}}